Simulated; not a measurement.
{"what": "The passage of one V atom through monolayer 1H-MoTe₂ with one Te vacancy in the upper face.", "series": ["Metals through monolayer 1H-MoTe₂ with one Te vacancy in the upper face (the metal changes)", "V through openings in monolayer 1H-MoTe₂ (the opening changes)", "V through sheets with one chalcogen vacancy in the upper face (the sheet changes)"], "method": "Plane-wave PAW DFT in our DFT code, with a smooth cutoff about 450 eV, Gaussian smearing of 0.01 eV, a dipole correction and a search for lower electronic states at each minimum and top. Structures, and every value that names no other method, are from r²SCAN+rVV10 on Γ alone, at its own lattice constant. The values of HSE06+rVV10, rev-vdW-DF2, RPBE are single points at those structures, and not their own minima or saddles. HSE06's rVV10 has our DFT code's own fitted damping. RPBE has no dispersion. Each value under energies includes the change that r²SCAN+rVV10 gave on a Γ-centred 3×3 k-mesh. The periodic cell is neutral, with one guest, and the sheet free-standing, with no substrate, metal film or field. Energies are static, with no zero-point or thermal terms, and with collinear spin and no spin–orbit coupling.", "search": "The learned potential PET-MAD-S 1.6 proposed the structures: it dropped the atom on up to ten spots of each face (or of one, where they're alike) and put it at 16 random places in the sheet, all within 2.6 Å of the defect's middle, and relaxed 15 ways through, of which 1 had its minima relaxed in DFT. The minima and tops given here were then relaxed in r²SCAN+rVV10, with every atom free and the cell fixed, the tops by a climbing elastic band. The atom was also dropped into the widest channel, and straight over the potential's best landing, in r²SCAN+rVV10 itself. The path is the lowest over all those hops, which may be joined through copies by symmetry. Hops that looked far lower than the highest weren't climbed. No search was made for a path on which one of the sheet's atoms goes on in the guest's place, so a lower route may exist. Bands were split at their relaxed dips, which then count as stops. The landings and the path were chosen on the coarser k-mesh. In choosing the deepest minimum, three more within 0.15 eV of the lowest were also compared on the finer one.", "lab_check": "The barriers are unchecked, as we found no measured one for a metal's passage through a known opening. Against related measurements, mostly on supported sheets or bulk crystals, r²SCAN+rVV10 missed two of our marks. Taking a top under the free atom's energy plus 0.3 eV as passable, it gave 4 of 5 reported outcomes (3 of them inferred with DFT's help), but not the only one that was blocked, Au at bilayer silica. For K on graphene it gave a binding 46% (0.46 eV) stronger, and a height just over 7% lower, than those on graphite, against marks of 25% and 7%. It met our marks on 6 bond lengths in graphene's holes (1.2% off on average; 4 are EXAFS fits of N-doped carbon powders) and on adatoms' sites and magnetism (5 of 6 right, but not Co's site).", "known_errors": "The search can miss a lower path or minimum. A second one, with other random starts and twice the effort, moved 5 of 58 random cases' barriers by over 0.1 eV: one down by 0.4 eV (53%), and four up by 8 to 14%. Another learned potential led DFT to a barrier over 0.1 eV lower in 2 of 27 (by 4 to 5%), and to such a deeper minimum in 1 of 28 (by 7% of its binding). Cells about twice as large moved 10 barriers by 0.05 eV on average (1.5% of their mean, but 45% of the smallest), and their binding energies by up to 7%, though the cases that depend most on the k-mesh weren't among them. In 4 cases VASP, on the same structures, differed by up to 0.02 eV in the barrier (at most 8%) and up to 0.13 eV in the binding energy (29% of that one).", "definitions": "A minimum counts if the guest has pulled none of the sheet's atoms from its place and lies within 3.4 Å of the defect's axis, or else only where no other was found. A landing is the lowest such one that an atom dropped from that side relaxed into, which can lie within the sheet, or at which the proposed paths stopped at over 2.3 Å from the middle on that side, if the way from there has the same top. A barrier is the path's top over that landing, so it leaves out the energy to get away again afterwards. The binding energy is the free atom's and the empty sheet's, less that of the deepest minimum that counts, which needn't lie on the path. A height is over the sheet's middle plane, as that lies about the atom. The solid metal is bcc V. Where the atom slides on from such a landing, over humps of under 0.1 eV, to a minimum that still lies over 0.2 Å on its side, that is the landing instead.", "doubts": ["Some of these results are doubtful; see the notes after them."], "empty_sheet": {"cell": "Mo21Te41", "unstrained_lattice_constant_A": 3.54, "faces_are_alike": false, "widest_straight_channel_radius_to_the_nuclei_A": 1.93, "cell_moment_muB": {"r²SCAN+rVV10": 0.0, "HSE06+rVV10": 0.0, "rev-vdW-DF2": 0.0, "RPBE": 0.0}, "highest_filled_and_lowest_empty_level_from_the_upper_vacuum_eV": {"r²SCAN+rVV10": [-5.1, -4.12], "HSE06+rVV10": [-5.35, -3.97]}, "about": "This is the lowest form that was found from starts near the plain cut. One whose atoms have hopped to other sites could be lower.", "largest_move_as_the_opening_relaxed_A": 0.22}, "free_atom_moment_muB": {"r²SCAN+rVV10": 5.0, "HSE06+rVV10": 5.0, "rev-vdW-DF2": 5.0, "RPBE": 5.0}, "outcome": "From above the atom can stop at a height of 1.8 Å, but a way that never rises more than 0.1 eV above that leads on to a minimum that is 0.14 eV lower, in r²SCAN+rVV10 on the coarser k-mesh. So that minimum is taken as the landing. On the way from below the atom meets a trap, out of which it has to climb about 0.8 eV in r²SCAN+rVV10, more than the barrier from that side. A negative barrier means that those single points put the top's structure under the landing's, so that they show no barrier at that structure. In r²SCAN+rVV10 the cell's moment is 1 μB at the upper landing and 3 at the top, so the barrier assumes that the spin changes freely on the way.", "energies": {"barrier_from_above_eV": {"r²SCAN+rVV10": 2.55, "HSE06+rVV10": 2.07, "rev-vdW-DF2": 3.18, "RPBE": 2.85}, "barrier_from_below_eV": {"r²SCAN+rVV10": 0.17, "HSE06+rVV10": -0.04, "rev-vdW-DF2": 0.44, "RPBE": 0.36}, "binding_energy_eV": {"r²SCAN+rVV10": 4.49, "HSE06+rVV10": 4.4, "rev-vdW-DF2": 4.75, "RPBE": 4.0}, "top_over_the_free_atom_eV": {"r²SCAN+rVV10": -1.94, "HSE06+rVV10": -2.33, "rev-vdW-DF2": -1.57, "RPBE": -1.14}, "deepest_minimum_over_the_solid_metal_eV": {"r²SCAN+rVV10": 0.43}, "top_over_the_solid_metal_eV": {"r²SCAN+rVV10": 2.97}, "deepest_minimum_over_an_adatom_on_the_perfect_sheet_eV": {"r²SCAN+rVV10": -2.64, "HSE06+rVV10": -2.75, "rev-vdW-DF2": -2.74, "RPBE": -2.53}, "top_over_an_adatom_on_the_perfect_sheet_eV": {"r²SCAN+rVV10": -0.09, "HSE06+rVV10": -0.68, "rev-vdW-DF2": 0.45, "RPBE": 0.32}}, "agreement": {"barrier_from_above": "The 4 functionals span 1.11 eV (44% of r²SCAN+rVV10's value), and agree on the sign.", "binding_energy": "The 4 functionals span 0.75 eV (17% of r²SCAN+rVV10's value), and agree on the sign.", "top_over_the_free_atom": "The 4 functionals span 1.19 eV (61% of r²SCAN+rVV10's value), and agree on the sign."}, "rates": {"about": "log₁₀ of the passages a second of an atom at the upper landing, by Arrhenius's law with an assumed, and not calculated, attempt frequency of 10¹³ per second. It leaves out getting away on the far side, and the atom's leaving by easier ways.", "at_100_C": {"r²SCAN+rVV10": -21.4, "HSE06+rVV10": -15.0, "rev-vdW-DF2": -29.9, "RPBE": -25.5, "spread_in_decades": 15.0}, "at_400_C": {"r²SCAN+rVV10": -6.1, "HSE06+rVV10": -2.5, "rev-vdW-DF2": -10.8, "RPBE": -8.3, "spread_in_decades": 8.3}}, "landing_from_above": {"height_A": 1.29, "nearest_neighbours_A": {"Mo": [2.54, 2.55, 2.55], "Te": [3.05]}, "guest_hirshfeld_moment_muB": 1.82, "guest_bader_charge_e": 0.76, "largest_move_of_a_sheet_atom_A": 0.28, "cell_moment_muB": {"r²SCAN+rVV10": 1.0, "HSE06+rVV10": 1.0, "rev-vdW-DF2": 1.0, "RPBE": 1.0}, "highest_filled_and_lowest_empty_level_from_the_upper_vacuum_eV": {"r²SCAN+rVV10": [-5.01, -4.05], "HSE06+rVV10": [-5.27, -3.89]}}, "landing_from_below": {"height_A": -3.25, "nearest_neighbours_A": {"Te": [2.63, 2.64, 2.64], "Mo": [3.19]}, "guest_hirshfeld_moment_muB": 3.31, "guest_bader_charge_e": 0.82, "largest_move_of_a_sheet_atom_A": 0.22, "cell_moment_muB": {"r²SCAN+rVV10": 5.0, "HSE06+rVV10": 5.0, "rev-vdW-DF2": 5.0, "RPBE": 5.0}, "highest_filled_and_lowest_empty_level_from_the_upper_vacuum_eV": {"r²SCAN+rVV10": [-4.77, -4.13], "HSE06+rVV10": [-5.23, -3.96]}}, "top_of_the_path": {"height_A": -3.18, "nearest_neighbours_A": {"Te": [2.65, 2.67, 2.67], "Mo": [3.09]}, "guest_hirshfeld_moment_muB": 3.15, "guest_bader_charge_e": 0.88, "largest_move_of_a_sheet_atom_A": 0.87, "cell_moment_muB": {"r²SCAN+rVV10": 3.0, "HSE06+rVV10": 1.0, "rev-vdW-DF2": 5.0, "RPBE": 5.0}, "highest_filled_and_lowest_empty_level_from_the_upper_vacuum_eV": {"r²SCAN+rVV10": [-4.68, -4.14], "HSE06+rVV10": [-5.04, -4.13]}, "energy_of_bending_the_sheet_alone_eV": 0.99}, "path": {"about": "From above to below, in r²SCAN+rVV10, without the finer mesh. Energies count from the landing from above, and the images' include the smearing's entropy.", "steps": [{"minimum_eV": 0.0, "height_A": 1.29, "nearest_neighbours_A": {"Mo": [2.54, 2.55, 2.55], "Te": [3.05]}}, {"hop": "climbed", "top_eV": 0.71, "images_height_A": [1.29, 1.18, 0.89, 0.54, 0.02], "images_eV": [0.0, 0.11, 0.35, 0.71, 0.02], "images_cell_moment_muB": [1.0, 1.0, 1.0, 1.0, 1.0]}, {"minimum_eV": 0.02, "height_A": 0.02, "nearest_neighbours_A": {"Mo": [2.42, 2.43, 2.45], "Te": [2.65, 2.68, 2.68, 2.75, 2.75]}}, {"hop": "climbed", "top_eV": 0.7, "images_height_A": [0.02, 0.03, -0.15, 0.0, -0.0], "images_eV": [0.02, 0.34, 0.64, 0.75, 0.05], "images_cell_moment_muB": [1.0, 1.0, 1.0, 3.0, 1.0]}, {"minimum_eV": 0.05, "height_A": -0.0, "nearest_neighbours_A": {"Mo": [2.41, 2.5, 2.51], "Te": [2.6, 2.68, 2.68, 2.7, 2.7]}}, {"hop": "climbed", "top_eV": 0.7, "images_height_A": [-0.0, 0.0, 0.01, -0.08, -0.02], "images_eV": [0.05, 0.75, 0.66, 0.35, 0.02], "images_cell_moment_muB": [1.0, 1.0, 1.0, 1.0, 1.0]}, {"minimum_eV": 0.02, "height_A": -0.02, "nearest_neighbours_A": {"Mo": [2.42, 2.43, 2.45], "Te": [2.66, 2.68, 2.68, 2.75, 2.75]}}, {"hop": "climbed", "top_eV": 0.71, "images_height_A": [-0.02, -0.54, -0.91, -1.25, -1.33], "images_eV": [0.02, 0.71, 0.36, 0.08, 0.0], "images_cell_moment_muB": [1.0, 1.0, 1.0, 1.0, 1.0]}, {"minimum_eV": 0.0, "height_A": -1.33, "nearest_neighbours_A": {"Mo": [2.55, 2.55, 2.55], "Te": [3.06]}}, {"hop": "climbed", "top_eV": 2.49, "images_height_A": [-1.33, -1.33, -1.87, -2.39, -3.18, -3.25], "images_eV": [0.0, 0.48, 1.53, 2.0, 2.5, 2.34], "images_cell_moment_muB": [1.0, 1.0, 3.0, 5.0, 5.0, 5.0]}, {"minimum_eV": 2.34, "height_A": -3.25, "nearest_neighbours_A": {"Te": [2.63, 2.64, 2.64], "Mo": [3.19]}}], "crosses_this_far_from_the_axis_A": 2.2}, "structures": {"about": "Cartesian positions in Å, from r²SCAN+rVV10, of the guest and of 24 of the sheet's atoms about its way.", "cell": [[15.928, 3.065, 0.0], [-10.619, 12.261, 0.0], [0.0, 0.0, 18.0]], "empty": ["Mo -1.62 0.94 -0.09", "Te 0.00 0.00 -2.02", "Mo -3.53 4.06 0.01", "Te -1.71 2.95 1.76", "Te -1.78 3.03 -1.82", "Mo 3.49 -2.02 -0.03", "Mo 1.62 0.93 -0.09", "Te 3.41 0.00 1.76", "Te 3.51 0.03 -1.82", "Mo 0.00 4.03 -0.03", "Te 1.71 2.94 1.76", "Te 1.78 3.02 -1.81", "Mo -1.76 -5.09 0.01", "Mo -3.49 -2.02 -0.03", "Te -1.70 -2.95 1.76", "Te -1.73 -3.06 -1.82", "Mo -5.28 1.03 0.02", "Te -3.40 0.01 1.76", "Te -3.51 0.03 -1.81", "Te -5.29 3.06 1.82", "Te -5.32 3.07 -1.76", "Mo -0.01 -1.87 -0.09", "Te 1.69 -2.94 1.76", "Te 1.72 -3.06 -1.81"], "landing_from_above": ["V 0.00 0.01 1.28", "Mo -1.86 1.08 -0.10", "Te 0.00 0.00 -1.77", "Mo -3.48 4.10 0.01", "Te -1.73 3.01 1.81", "Te -1.77 3.11 -1.88", "Mo 3.48 -2.01 -0.02", "Mo 1.86 1.07 -0.10", "Te 3.47 -0.01 1.80", "Te 3.58 -0.02 -1.88", "Mo 0.00 4.02 -0.02", "Te 1.73 3.01 1.80", "Te 1.78 3.11 -1.88", "Mo -1.80 -5.07 0.01", "Mo -3.48 -2.01 -0.02", "Te -1.74 -3.00 1.81", "Te -1.80 -3.09 -1.88", "Mo -5.29 0.97 0.01", "Te -3.47 0.00 1.80", "Te -3.58 -0.02 -1.88", "Te -5.29 3.05 1.78", "Te -5.30 3.06 -1.74", "Mo 0.00 -2.14 -0.09", "Te 1.74 -3.00 1.80", "Te 1.80 -3.09 -1.88"], "landing_from_below": ["V -1.79 1.03 -3.39", "Mo -1.75 1.07 -0.21", "Te 0.07 -0.05 -1.89", "Mo -3.54 4.10 -0.01", "Te -1.72 2.98 1.72", "Te -1.78 3.21 -1.90", "Mo 3.49 -2.01 -0.01", "Mo 1.74 0.99 -0.09", "Te 3.43 0.00 1.79", "Te 3.57 0.01 -1.83", "Mo 0.03 4.06 -0.04", "Te 1.71 2.97 1.77", "Te 1.80 3.06 -1.83", "Mo -1.78 -5.09 0.01", "Mo -3.51 -2.07 -0.03", "Te -1.70 -2.98 1.75", "Te -1.76 -3.10 -1.84", "Mo -5.32 1.03 0.00", "Te -3.41 0.02 1.70", "Te -3.65 -0.05 -1.86", "Te -5.28 3.06 1.81", "Te -5.33 3.08 -1.78", "Mo 0.05 -2.05 -0.12", "Te 1.72 -2.98 1.79", "Te 1.79 -3.11 -1.85"], "top_of_the_path": ["V -1.50 0.86 -3.14", "Mo -2.18 1.26 -0.15", "Te 0.01 0.00 -1.14", "Mo -3.40 4.19 -0.03", "Te -1.74 3.03 1.81", "Te -1.74 3.26 -1.99", "Mo 3.40 -1.96 0.00", "Mo 2.12 1.23 -0.06", "Te 3.51 0.00 1.88", "Te 3.60 -0.03 -1.91", "Mo 0.02 3.96 -0.04", "Te 1.74 3.06 1.86", "Te 1.80 3.13 -1.93", "Mo -1.91 -5.03 0.00", "Mo -3.42 -2.00 -0.04", "Te -1.77 -3.03 1.86", "Te -1.80 -3.12 -1.93", "Mo -5.33 0.85 -0.03", "Te -3.50 -0.01 1.81", "Te -3.70 -0.12 -1.99", "Te -5.26 3.03 1.66", "Te -5.28 3.05 -1.69", "Mo 0.01 -2.45 -0.07", "Te 1.76 -3.04 1.87", "Te 1.83 -3.11 -1.91"]}, "notes_on_the_results": {"doubts": ["The top is a crossing of two electronic states, and not a smooth saddle. Other functionals would put that crossing elsewhere, so their single points there are probably too low."]}, "run_times": ["relaxation with r²SCAN+rVV10 in our DFT code (3 atoms): 9 s on 8 vCPUs (AMD EPYC).", "starting structures, relaxed by the learned potential PET-MAD-S 1.6 (62 atoms): 33 s on 4 vCPUs (AMD EPYC).", "r²SCAN+rVV10 relaxations in our DFT code, with searches for lower electronic states, 29 runs (62 to 63 atoms): 121 to 3,147 s each on 16 vCPUs (AMD EPYC, Intel Xeon, Intel Xeon 6975P-C).", "a search for resting places and paths, by the learned potential PET-MAD-S 1.6 (63 atoms): 1,906 s on 8 vCPUs (AMD EPYC).", "r²SCAN+rVV10 climbing elastic band in our DFT code, with a search for lower electronic states at its top, 9 runs (63 atoms): 1,029 to 3,863 s each on 16 vCPUs (AMD EPYC, AMD EPYC 9755, Intel Xeon).", "single points in our DFT code, with searches for lower electronic states, by r²SCAN+rVV10, rev-vdW-DF2, RPBE, 8 runs (1 to 63 atoms): 73 to 4,130 s each on 16 vCPUs (AMD EPYC, AMD EPYC 9755, Intel Xeon, Intel Xeon 6975P-C).", "HSE06+rVV10 single point in our DFT code, started from r²SCAN+rVV10's, with searches for lower electronic states, 3 runs (63 atoms): 34 to 117 s each on one H100.", "single points in our DFT code, with searches for lower electronic states, by r²SCAN+rVV10 (62 atoms): 499 s on 16 vCPUs (Intel Xeon).", "HSE06+rVV10 single point in our DFT code, started from r²SCAN+rVV10's, with searches for lower electronic states, 2 runs (1 to 62 atoms): 24 to 49 s each on one H200.", "r²SCAN+rVV10 relaxation of the solid metal in our DFT code (1 atoms): 11 s on 8 vCPUs (AMD EPYC)."]}